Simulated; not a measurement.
{"formula": "Cs4Pa3US12", "space_group": "Im-3m", "property": "effective masses", "method": {"name": "r²SCAN+rVV10 without spin–orbit coupling or phonons, as the bare bands' conductivity masses, averaged over each edge's carriers at 300 K", "program": "The DFT code and BoltzTraP2 26.3.1"}, "notes": ["The distance to the next band is the least at one k-point, among the states within 0.1 eV of the edge.", "The masses are averaged over magnetic domains.", "Spin–orbit coupling splits a degenerate valence top, and in our tests on nine cubic crystals made the holes' density-of-states mass 1.8 times lighter.", "The moments are held in their order, which a real crystal may have lost at 300 K. Another order, even of nearly the same energy, can halve or double a heavy mass.", "The calculated cell is nearly 8 copies of a smaller one. That folds the bands, so the next band can be the same one, brought from another wavevector.", "In reality an actinide's 5f bands are much changed by spin–orbit coupling and by correlation, which are left out, so the figures for any edge that is made of them are only a rough guide.", "The remaining notes are on the crystal's structure and ground state.", "Few compounds of Pa have been made, so a missing competing phase is likelier than usual.", "A partly filled 5f shell has several states in r²SCAN, and a calculation can end in one that is up to 0.1 eV per atom above the lowest, with another gap and another ranking of the magnetic orders.", "The ground state's moments on uranium are the spins alone, without the orbital moments that spin–orbit coupling brings. The real moments on uranium, and their order, may be quite different, or they may vanish.", "r²SCAN puts the filled 5f levels of uranium too high and the empty ones too low, so the real gap may be much wider than r²SCAN's.", "With spin–orbit coupling a gap in r²SCAN+rVV10 is usually too narrow, so it needn't be nearer the real one than the gap without.", "r²SCAN+rVV10 can choose the wrong magnetic order, or give one to a crystal that really has none."], "caution": "Some of these results are doubtful; see the notes after them.", "structure": {"cell": {"a": 10.511}, "sites": [["Cs", "8c", 0.25, 0.25, 0.25], ["Pa", "6b", 0, 0.5, 0.5], ["U", "2a", 0, 0, 0], ["S", "12d", 0.25, 0, 0.5], ["S", "12e", 0.2491, 0, 0]], "relaxed_in": "r²SCAN+rVV10", "starting_structure": "a calculated one from the Alexandria database"}, "values": {"electron_mass_mₑ": 7.6, "electron_density_of_states_mass_mₑ": 7.4, "effective_density_of_conduction_states_at_300_K_per_cm3": 5e+20, "distance_to_the_next_conduction_band_of_its_spin_eV": 0.0, "hole_mass_mₑ": 0.66, "hole_density_of_states_mass_mₑ": 3.2, "effective_density_of_valence_states_at_300_K_per_cm3": 1.4e+20, "distance_to_the_next_valence_band_of_its_spin_eV": 0.0}, "ground_state": {"method": "r²SCAN+rVV10", "program": "dft", "energy_above_hull_meV_per_atom": 0, "magnetic_order": "antiferromagnetic"}, "notes_on_the_results": {"notes": ["Three bands of one spin meet at the valence top, to within 5 meV.", "The remaining notes are on the crystal's structure and ground state.", "The ground state's band edges weren't searched for again with spin–orbit coupling, so its gap with that may be too wide."], "on_the_method": {"known_error": "We have no test on magnets or on bands as narrow as its electrons', whose masses depend strongly on the functional, and whose real carriers often hop as small polarons."}}, "run_times": {"this_property": ["r²SCAN+rVV10 single point with band energies, 11 runs (40 atoms, 32 k-points, spin-polarised): from 51 s (bands at 15 k-points) to 6.3 min (bands at 160 k-points) on 16 vCPUs (Intel Xeon), summing to 41 min.", "BoltzTraP2, band interpolation and Boltzmann transport (40 atoms, 44 bands, 596 irreducible k-points): 12 s on 4 vCPUs (AMD EPYC).", "Together these used 11 vCPU-hours."]}}